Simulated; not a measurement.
{"formula": "CaSnGe", "space_group": "Cmcm", "property": "orbital make-up of the electronic states", "method": {"name": "r²SCAN, with Löwdin's projections of the states", "program": "our DFT code", "known_error": "In our tests on 61 crystals, our DFT code and VASP agreed within 0.05 eV on a centre and 1 point on a share nine times in ten, but another choice of orbitals often changes a share by 10 to 60% of itself, and typically moves a centre by 0.1 eV, or by 0.3 for an early metal's d and 0.7 for a metal's p."}, "notes": ["Our DFT code projects the states on free atoms' orbitals, made orthogonal by Löwdin's method, and our own script averages over energy, so counts and shares are approximate.", "A shell's centre is the mean energy of the middle 80% of its filled states, over all its element's atoms, and its marks are the means around their 10% and 90% points. Its count includes its share of the bonds, so a formally empty shell has one too.", "Energies are from the Fermi level, and states are counted down to −17 eV. A shell may have gaps between its marks, so its centre is a mean and needn't be a level. Weight in a distant band can pull a mark far out, and the centre too.", "Densities of states are of both spins, and are converged to about 5%, except beside narrow peaks and in dips. Those at the Fermi level are averaged over about 0.1 eV, so beside a steep edge they take in its tail.", "The rest of the states lies in shells that aren't named, such as most elements' outer s, or in no orbital, as between the atoms. Most metals' empty p shells aren't projected on, so their neighbours' counts and shares take in part of that weight.", "The empty d shell of Ca is projected on for the shares, and not for the counts.", "The d shell of Ca is wide enough to take in part of the neighbours' states, so its weight at the Fermi level can be too high.", "These states are calculated without spin–orbit coupling, which would split Sn 5p."], "structure": {"cell": {"a": 4.294, "b": 17.652, "c": 4.037}, "sites": [["Ca", "4c", 0, 0.0935, 0.25], ["Sn", "4c", 0, 0.2834, 0.25], ["Ge", "4c", 0, 0.455, 0.25]], "relaxed_in": "r²SCAN", "starting_structure": "a calculated one from the Alexandria database"}, "values": {"filled_shells": {"Sn 5s": {"electrons_per_atom": 1.6, "centre_eV": -6.95, "lower_mark_eV": -9.6, "upper_mark_eV": -2.2}, "Sn 5p": {"electrons_per_atom": 2.7, "centre_eV": -2.75, "lower_mark_eV": -7.4, "upper_mark_eV": -0.5}, "Ge 4s": {"electrons_per_atom": 1.6, "centre_eV": -8.45, "lower_mark_eV": -10.9, "upper_mark_eV": -3.0}, "Ge 4p": {"electrons_per_atom": 3.3, "centre_eV": -2.78, "lower_mark_eV": -7.1, "upper_mark_eV": -0.8}}, "states_at_the_fermi_level_per_eV_per_atom": 0.41, "mean_states_per_eV_per_atom_in_ranges_from_the_fermi_level": {"−1.5 to 0 eV": 0.47, "−0.3 to 0 eV": 0.42, "0 to 0.3 eV": 0.45, "0 to 1.5 eV": 0.47}, "shares_at_the_fermi_level_percent": {"Sn 5p": 38, "Ca 3d": 24, "Ge 4p": 23, "Sn 5s": 5, "Ge 4s": 5, "the rest": 5}, "states_at_the_fermi_level_per_eV_per_atom_of_its_element": {"Ca 3d": 0.29, "Sn 5s": 0.066, "Sn 5p": 0.47, "Ge 4s": 0.057, "Ge 4p": 0.28}}, "ground_state": {"method": "r²SCAN", "program": "our DFT code", "energy_above_hull_meV_per_atom": 104, "magnetic_order": "none"}, "notes_on_the_results": {"notes": ["Within 1.5 eV of the Fermi level the density of states, per eV and atom and averaged over about 0.1 eV, is highest (0.56) at +1.20 eV. Within 1.5 eV of the Fermi level it is lowest (0.35) at +0.75 eV."]}, "run_times": {"this_property": ["Our DFT code, r²SCAN single point with density of states, 2 runs (6 atoms, 9×9×9 k-mesh, 16×16×16 k-mesh for the density of states): 54 to 66 s each on 16 vCPUs (Intel Xeon).", "Of these, the runs added for the analysis of the shells (methods run: r²SCAN) used 18 vCPU-minutes.", "Of these, the runs added for the analysis of the Fermi level (methods run: r²SCAN) used 14 vCPU-minutes.", "A calculation may also rest on runs that weren't added for it."]}}